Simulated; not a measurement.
{"molecule": "BCl(NH2)", "what": "The cross section and rate for the ionisation of amidochloroboron by electrons, with its polarisability, in the gas", "formula": "H2BClN", "ligands": {"NH2": "amido"}, "about": "Each species is calculated as one molecule in vacuum, in its lowest form found. Molecules are chosen to fill series, and some have never been made.", "series": ["The ions of MCl(NH2), in the gas", "The ions of B(NH2)X, in the gas", "The ions of BClX, in the gas", "The ions of BClₙ(NH2), in the gas", "The ions of BCl₂₋ₙ(NH2)ₙ, in the gas", "The ions of BCl(NH2)ₙ, in the gas"], "method": {"structure": "The lowest form found of the neutral, a doublet, from starts that the learned potential OrbMol-v2 proposed. It was relaxed in ωB97X-D3(BJ), in PySCF.", "cross_section": "The binary-encounter-Bethe (BEB) model of Kim and Rudd (Phys. Rev. A 50, 3954), a formula with no fitted constant, on the binding and kinetic energies of Hartree–Fock orbitals from PySCF 2.15.1. Those are in def2-TZVP. The level with the largest share (97%) of the orbital that ωB97X-D3(BJ)'s ion lacks is moved to ωB97M-V's vertical ionisation energy, as is any that lies above that, and the others keep Hartree–Fock's energies, which are often too deep. The rates depend strongly on those levels, so they're rougher than the peak. It's the total over all the ions that a collision gives, but leaves out excitation followed by autoionisation. Orbitals of like energies are listed together. Atoms beyond Ne have that basis uncontracted, and SBKJC core potentials, after Huo and Kim (Chem. Phys. Lett. 319, 576). Ionisation from those cores is left out.", "on_G₀W₀'s_levels": "The same sum, on ωB97X-D3(BJ)'s orbitals in that basis, with their binding energies from PySCF's G₀W₀ (density-fitted, by analytic continuation), and with no level moved. Each estimates a band of the photoelectron spectrum, without spin–orbit coupling, though beyond about 20 eV a real band often breaks up into satellites. Levels that DFT puts deeper than 40 eV only keep DFT's energies, and are marked so. A level's make-up is Löwdin's, in the free atoms' orbitals. Each spin has levels of its own, which only roughly stand for the ion's multiplets.", "dipole_and_polarisability": "ωB97M-V without its VV10 term, in PySCF, with all electrons in x2c-TZVPPall and diffuse functions. The polarisability is the electronic part alone, from the dipole in small static fields."}, "checks_against_measurements": ["On 13 measured peak cross sections of main-group molecules (etchants, CO2 and halides of Si, Ga, Ge and Sn), BEB on Hartree–Fock's levels is off by a mean of 1.54 Å² (20.6%), and it misses the limits that were set beforehand (20% in values, 50% in their differences, and 85% of those with the right sign). Its mean signed error is -9.8%, and its largest is 3.71 Å². Its differences between related molecules are 38% off, and 10 of the 11 that are clearly not zero have the right sign. On those 13, BEB on G₀W₀'s levels is off by 22.7%, and misses the limits too. On 7 more (alcohols, oxides of nitrogen and C2H2), which are too few to judge, the two are off by 12.5% and 20.6%, or 16.1% and 19.5% with a rough value for SiMe4.", "The rates, and the cross sections away from the peak, aren't checked.", "On 240 measured photoelectron bands up to 20 eV, of 50 small closed-shell molecules with no metal (matched in order), G₀W₀ is off by a mean of 0.24 eV (1.6%) and at most 1.0 eV, which passes the limit of 3% that was set beforehand. On 58 measured first bands of closed shells, many with heavy atoms, G₀W₀ is off by a mean of 0.15 eV (1.3%) and at most 0.5 eV, which passes the limit of 3% that was set beforehand. Radicals' aren't checked.", "On 16 measured polarisabilities (of hydrides, halides, three metallocenes and OsO4), ωB97M-V is off by a mean of 0.31 Å³ (3.6%), which passes the limit of 6% that was set beforehand, as do its trends. It had no case like this one, so this counts as unchecked."], "vertical_ionisation_energy_eV": {"ωB97M-V": 8.2, "PBE0-D3(BJ)": 8.45, "r²SCAN-D4": 8.49, "B2GP-PLYP-D3(BJ)": 8.34, "CCSD(T)": 8.35}, "Hartree–Fock_orbitals_[binding_eV,kinetic_eV,electrons]": [[9.4, 27.1, 1, "moved to the ionisation energy"], [11.9, 34.0, 2], [12.6, 23.6, 1], [13.2, 24.0, 1], [13.6, 27.0, 2], [15.4, 28.3, 1], [16.0, 28.9, 1], [19.0, 36.1, 2], [19.3, 38.8, 1], [19.8, 39.6, 1], [29.9, 17.5, 2], [32.3, 49.3, 2], [208.4, 296.8, 2], [423.8, 601.7, 2]], "BEB_cross_section_Å²": {"10 eV": 0.216, "12 eV": 0.452, "15 eV": 1.25, "20 eV": 2.86, "30 eV": 5.21, "50 eV": 7.12, "70 eV": 7.5, "100 eV": 7.25, "200 eV": 5.68, "500 eV": 3.3, "1000 eV": 1.99}, "its_peak": {"eV": 72, "Å²": 7.5}, "BEB_rate_coefficient_for_Maxwellian_electrons_m³_per_s": {"kT = 2 eV": {"value": 2.8e-16, "with_the_methods'_highest_and_lowest_ionisation_energies": [2.4e-16, 2.8e-16]}, "kT = 3 eV": {"value": 1.9e-15, "with_the_methods'_highest_and_lowest_ionisation_energies": [1.7e-15, 1.9e-15]}, "kT = 5 eV": {"value": 1.1e-14, "with_the_methods'_highest_and_lowest_ionisation_energies": [1e-14, 1.1e-14]}, "kT = 10 eV": {"value": 5.4e-14, "with_the_methods'_highest_and_lowest_ionisation_energies": [5.2e-14, 5.4e-14]}}, "on_G₀W₀'s_levels": {"G₀W₀_levels_[binding_eV,kinetic_eV,electrons,make-up]": [[8.5, 27.3, 1, "42% B 2p, 26% B 2s"], [11.3, 35.5, 2, "56% N 2p, 42% Cl 3p"], [12.1, 24.0, 1, "91% Cl 3p"], [12.5, 24.2, 1, "84% Cl 3p"], [13.0, 26.6, 2, "50% Cl 3p, 28% N 2p"], [14.7, 29.1, 1, "67% Cl 3p"], [15.1, 29.5, 1, "62% Cl 3p"], [18.0, 37.7, 3, "64% N 2p, 22% H 1s"], [18.3, 40.0, 1, "57% N 2p"], [25.5, 18.5, 2, "73% Cl 3s"], [28.2, 49.4, 2, "56% N 2s, 21% H 1s"], [187.9, 296.3, 2, "99% B 1s", "DFT's"], [392.7, 601.3, 2, "100% N 1s", "DFT's"]], "BEB_cross_section_Å²": {"10 eV": 0.158, "12 eV": 0.429, "15 eV": 1.38, "20 eV": 3.17, "30 eV": 5.71, "50 eV": 7.74, "70 eV": 8.09, "100 eV": 7.79, "200 eV": 6.07, "500 eV": 3.51, "1000 eV": 2.12}, "its_peak": {"eV": 70, "Å²": 8.09}, "BEB_rate_coefficient_for_Maxwellian_electrons_m³_per_s": {"kT = 2 eV": 2.7e-16, "kT = 3 eV": 1.9e-15, "kT = 5 eV": 1.2e-14, "kT = 10 eV": 5.8e-14}, "agreement": "Its first level, at 8.54 eV, is 4% above ωB97M-V's vertical ionisation energy. Its peak is 8% above that on Hartree–Fock's levels, and its rate at kT = 3 eV is 3% above theirs."}, "in_ωB97M-V": {"dipole_moment_D": 2.61, "mean_polarisability_Å³": 6.27}, "atoms_in_ωB97X-D3(BJ)_Å": "B 0.000 0.000 0.000; Cl -0.656 -1.623 0.059; N -0.729 1.114 -0.371; H -1.703 1.071 -0.638; H -0.329 2.036 -0.398", "run_times": ["ωB97X-D3(BJ) relaxations of a neutral species, with its vibrations, and its single points in four functionals and with spin–orbit coupling, and its ions at that structure, its Hartree–Fock orbitals and its dipole in small fields, in PySCF (5 atoms): 270 s on 4 vCPUs (AMD EPYC).", "ωB97X-D3(BJ) single points of a neutral and its cation, with the neutral's Hartree–Fock orbitals and G0W0 levels, in PySCF (5 atoms): 30 s on 4 vCPUs (AMD EPYC)."]}